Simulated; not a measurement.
{"formula": "Zr4PdCu3", "space_group": "Pmm2", "property": "orbital make-up of the electronic states", "method": {"name": "r²SCAN, with Löwdin's projections of the states", "program": "our DFT code", "known_error": "In our tests on 61 crystals, our DFT code and VASP agreed within 0.05 eV on a centre and 1 point on a share nine times in ten, but another choice of orbitals often changes a share by 10 to 60% of itself, and typically moves a centre by 0.1 eV, or by 0.3 for an early metal's d and 0.7 for a metal's p."}, "notes": ["Our DFT code projects the states on free atoms' orbitals, made orthogonal by Löwdin's method, and our own script averages over energy, so counts and shares are approximate.", "A shell's centre is the mean energy of the middle 80% of its filled states, over all its element's atoms, and its marks are the means around their 10% and 90% points. Its count includes its share of the bonds, so a formally empty shell has one too.", "Energies are from the Fermi level, and states are counted down to −12 eV, or −17 for Zr 4d. A shell may have gaps between its marks, so its centre is a mean and needn't be a level. Weight in a distant band can pull a mark far out, and the centre too.", "Densities of states are of both spins, and are converged to about 5%, except beside narrow peaks and in dips. Those at the Fermi level are averaged over about 0.1 eV, so beside a steep edge they take in its tail.", "The rest of the states lies in shells that aren't named, such as most elements' outer s, or in no orbital, as between the atoms. Most metals' empty p shells aren't projected on, so their neighbours' counts and shares take in part of that weight."], "caution": "The crystal's structure or ground state is in some doubt; see the notes after the results.", "values": {"filled_shells": {"Zr 4d": {"electrons_per_atom": 3.1, "centre_eV": -1.94, "lower_mark_eV": -4.6, "upper_mark_eV": -0.2}, "Pd 4d": {"electrons_per_atom": 9.1, "centre_eV": -4.13, "lower_mark_eV": -5.0, "upper_mark_eV": -2.7}, "Cu 3d": {"electrons_per_atom": 9.6, "centre_eV": -3.58, "lower_mark_eV": -4.4, "upper_mark_eV": -2.8}}, "states_at_the_fermi_level_per_eV_per_atom": 0.73, "mean_states_per_eV_per_atom_in_ranges_from_the_fermi_level": {"−1.5 to 0 eV": 0.78, "−0.3 to 0 eV": 0.89, "0 to 0.3 eV": 0.93, "0 to 1.5 eV": 0.88}, "shares_at_the_fermi_level_percent": {"Zr 4d": 72, "Cu 3d": 6, "Pd 4d": 3, "the rest": 19}, "states_at_the_fermi_level_per_eV_per_atom_of_its_element": {"Zr 4d": 1.06, "Pd 4d": 0.17, "Cu 3d": 0.12}}, "structure": {"cell": {"a": 3.306, "b": 4.178, "c": 10.377}, "sites": [["Zr", "1a", 0, 0, 0], ["Zr", "1b", 0, 0.5, 0.2872], ["Zr", "1c", 0.5, 0, 0.4887], ["Zr", "1d", 0.5, 0.5, 0.7871], ["Pd", "1a", 0, 0, 0.7175], ["Cu", "1b", 0, 0.5, 0.5596], ["Cu", "1c", 0.5, 0, 0.2134], ["Cu", "1d", 0.5, 0.5, 0.0659]], "relaxed_in": "r²SCAN", "starting_structure": "a calculated one from the Alexandria database"}, "ground_state": {"method": "r²SCAN", "program": "our DFT code", "energy_above_hull_meV_per_atom": 41, "magnetic_order": "antiferromagnetic", "kind_of_order_is_decided_in_this_method": false}, "notes_on_the_results": {"notes": ["Within 1.5 eV of the Fermi level the density of states, per eV and atom and averaged over about 0.1 eV, is highest (1.09) at +0.25 eV. Within 1.5 eV of the Fermi level it is lowest (0.57) at the lower end of that range.", "The remaining notes are on the crystal's structure and ground state.", "The magnetic order is undecided, since the lowest states are too close to rank with confidence. DFT often gives a metal weak moments that the real one lacks, so this one's may not be real."]}, "run_times": {"this_property": ["Our DFT code, r²SCAN single point with density of states (16 atoms, 297 k-points, 1,280-point k-mesh for the density of states, spin-polarised): 4.5 min on 16 vCPUs (AMD EPYC)."]}}